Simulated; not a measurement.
{"formula": "NiCuBi", "space_group": "P4/nmm", "property": "Bader charges", "method": {"name": "r²SCAN, with Bader's analysis of the density", "program": "our DFT code", "known_error": "In our tests on over 100 crystals, our DFT code's and VASP's mean charges of an element differed by 0.01 e in the median, and by about 0.3 e at most, in perchlorates, where our DFT code's match a calculation with all the electrons."}, "notes": ["A Bader charge is not an oxidation state: in a salt it's usually smaller, and in an alloy it also counts how the atoms share the space.", "Our own script averages the atoms' charges, and gives any maximum of the density on a bond between two like atoms of a non-metal or metalloid to those atoms.", "Electrons between the atoms, as in an electride, count as an atom's unless the density has a maximum there.", "The values leave out spin–orbit coupling."], "structure": {"origin_choice": 2, "cell": {"a": 4.044, "c": 6.129}, "sites": [["Ni", "2a", 0.75, 0.25, 0], ["Cu", "2c", 0.25, 0.25, 0.2401], ["Bi", "2c", 0.25, 0.25, 0.7047]], "relaxed_in": "r²SCAN", "starting_structure": "a calculated one from the Alexandria database"}, "values": {"mean_charges_e": {"Ni": -0.13, "Cu": -0.03, "Bi": 0.16}, "mean_basin_volumes_Å3": {"Ni": 12.2, "Cu": 13.6, "Bi": 24.3}}, "ground_state": {"method": "r²SCAN", "program": "our DFT code", "energy_above_hull_meV_per_atom": 100, "magnetic_order": "none"}, "run_times": {"this_property": ["Our DFT code, r²SCAN single point with Bader charges (6 atoms, 864 k-points): 31 s on 4 vCPUs (Intel Xeon)."]}}